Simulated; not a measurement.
{"formula": "Ta3Fe5B2", "space_group": "P4/mbm", "property": "orbital make-up of the electronic states", "method": {"name": "r²SCAN, with Löwdin's projections of the states", "program": "our DFT code", "known_error": "In our tests on 61 crystals, our DFT code and VASP agreed within 0.05 eV on a centre and 1 point on a share nine times in ten, but another choice of orbitals often changes a share by 10 to 60% of itself, and typically moves a centre by 0.1 eV, or by 0.3 for an early metal's d and 0.7 for a metal's p."}, "notes": ["Our DFT code projects the states on free atoms' orbitals, made orthogonal by Löwdin's method, and our own script averages over energy, so counts and shares are approximate.", "A shell's centre is the mean energy of the middle 80% of its filled states, over all its element's atoms, and its marks are the means around their 10% and 90% points. Its count includes its share of the bonds, so a formally empty shell has one too.", "Energies are from the Fermi level, and states are counted down to −12 eV, or −17 for Ta 5d and B 2p. A shell may have gaps between its marks, so its centre is a mean and needn't be a level. Weight in a distant band can pull a mark far out, and the centre too.", "Densities of states are of both spins, and are converged to about 5%, except beside narrow peaks and in dips. Those at the Fermi level are averaged over about 0.1 eV, so beside a steep edge they take in its tail.", "The rest of the states lies in shells that aren't named, such as most elements' outer s, or in no orbital, as between the atoms. Most metals' empty p shells aren't projected on, so their neighbours' counts and shares take in part of that weight.", "These states are calculated without spin–orbit coupling, which would split Ta 5d.", "The remaining notes are on the crystal's structure and ground state.", "r²SCAN puts the magnetic metals Cr, Fe and Co too low in energy beside many of their compounds, so one that has been made can seem unstable, most of all where that element is among its competing phases.", "r²SCAN can give a metal moments that are too large, or that the real one lacks, and can choose the wrong order."], "caution": "The crystal's structure or ground state is in some doubt; see the notes after the results.", "structure": {"cell": {"a": 8.687, "c": 3.005}, "sites": [["Ta", "2a", 0, 0, 0], ["Ta", "4g", 0.1753, 0.6753, 0], ["Fe", "2c", 0, 0.5, 0.5], ["Fe", "8j", 0.0697, 0.222, 0.5], ["B", "4g", 0.3814, 0.8814, 0]], "relaxed_in": "r²SCAN", "starting_structure": "a calculated one from the Alexandria database"}, "values": {"filled_shells": {"Ta 5d": {"electrons_per_atom": 4.0, "centre_eV": -3.1, "lower_mark_eV": -5.6, "upper_mark_eV": -1.2}, "Fe 3d": {"electrons_per_atom": 6.9, "centre_eV": -2.25, "lower_mark_eV": -4.5, "upper_mark_eV": -0.7}, "B 2p": {"electrons_per_atom": 2.7, "centre_eV": -4.41, "lower_mark_eV": -6.7, "upper_mark_eV": -1.8}}, "states_at_the_fermi_level_per_eV_per_atom": 0.29, "mean_states_per_eV_per_atom_in_ranges_from_the_fermi_level": {"−1.5 to 0 eV": 0.97, "−0.3 to 0 eV": 0.3, "0 to 0.3 eV": 0.31, "0 to 1.5 eV": 0.67}, "shares_at_the_fermi_level_percent": {"Fe 3d": 64, "Ta 5d": 19, "B 2p": 6, "the rest": 11}, "states_at_the_fermi_level_per_eV_per_atom_of_its_element": {"Ta 5d": 0.19, "Fe 3d": 0.38, "B 2p": 0.082}}, "ground_state": {"method": "r²SCAN", "program": "our DFT code", "energy_above_hull_meV_per_atom": 120, "magnetic_order": "ferrimagnetic", "kind_of_order_is_decided_in_this_method": false}, "notes_on_the_results": {"notes": ["Within 1.5 eV of the Fermi level the density of states, per eV and atom and averaged over about 0.1 eV, is highest (1.52) at −1.45 eV. Within 1.5 eV of the Fermi level it is lowest (0.28) at −0.10 eV.", "The remaining notes are on the crystal's structure and ground state.", "The magnetic order is undecided, since the lowest states are too close to rank with confidence."]}, "run_times": {"this_property": ["Our DFT code, r²SCAN single point with density of states (20 atoms, 192 k-points, 1,408-point k-mesh for the density of states, spin-polarised): 3.0 min on 16 vCPUs (Intel Xeon)."]}}